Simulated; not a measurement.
{"formula": "TbNiC2", "space_group": "Amm2", "property": "orbital make-up of the electronic states", "method": {"name": "r²SCAN, with Löwdin's projections of the states", "program": "our DFT code", "known_error": "In our tests on 61 crystals, our DFT code and VASP agreed within 0.05 eV on a centre and 1 point on a share nine times in ten, but another choice of orbitals often changes a share by 10 to 60% of itself, and typically moves a centre by 0.1 eV, or by 0.3 for an early metal's d and 0.7 for a metal's p."}, "notes": ["Our DFT code projects the states on free atoms' orbitals, made orthogonal by Löwdin's method, and our own script averages over energy, so counts and shares are approximate.", "A shell's centre is the mean energy of the middle 80% of its filled states, over all its element's atoms, and its marks are the means around their 10% and 90% points. Its count includes its share of the bonds, so a formally empty shell has one too.", "Energies are from the Fermi level, and states are counted down to −12 eV, or −17 for Tb 5d and C 2p. A shell may have gaps between its marks, so its centre is a mean and needn't be a level. Weight in a distant band can pull a mark far out, and the centre too.", "Densities of states are of both spins, and are converged to about 5%, except beside narrow peaks and in dips. Those at the Fermi level are averaged over about 0.1 eV, so beside a steep edge they take in its tail.", "The rest of the states lies in shells that aren't named, such as most elements' outer s, or in no orbital, as between the atoms. Most metals' empty p shells aren't projected on, so their neighbours' counts and shares take in part of that weight.", "The d shell of Tb is wide enough to take in part of the neighbours' states, so its weight in the filled states and at the Fermi level can be too high.", "The remaining notes are on the crystal's structure and ground state.", "Tb is calculated as trivalent, with its 4f electrons held in the core, so their moment and levels are left out. Its PAW file is pslibrary's, regenerated with an added f projector that was set by agreement with VASP."], "values": {"filled_shells": {"Tb 5d": {"electrons_per_atom": 2.0, "centre_eV": -4.09, "lower_mark_eV": -10.8, "upper_mark_eV": -0.5}, "Ni 3d": {"electrons_per_atom": 8.7, "centre_eV": -2.89, "lower_mark_eV": -5.4, "upper_mark_eV": -1.6}, "C 2p": {"electrons_per_atom": 3.3, "centre_eV": -5.64, "lower_mark_eV": -10.5, "upper_mark_eV": -2.1}}, "states_at_the_fermi_level_per_eV_per_atom": 0.28, "mean_states_per_eV_per_atom_in_ranges_from_the_fermi_level": {"−1.5 to 0 eV": 0.25, "−0.3 to 0 eV": 0.25, "0 to 0.3 eV": 0.34, "0 to 1.5 eV": 0.3}, "shares_at_the_fermi_level_percent": {"Tb 5d": 40, "Ni 3d": 27, "C 2p": 26, "the rest": 7}, "states_at_the_fermi_level_per_eV_per_atom_of_its_element": {"Tb 5d": 0.45, "Ni 3d": 0.3, "C 2p": 0.15}}, "structure": {"cell": {"a": 3.627, "b": 4.483, "c": 5.991}, "sites": [["Tb", "2a", 0, 0, 0], ["Ni", "2b", 0.5, 0, 0.3901], ["C", "4e", 0.5, 0.1524, 0.6996]], "relaxed_in": "r²SCAN", "starting_structure": "a calculated one from the Materials Project"}, "ground_state": {"method": "r²SCAN", "program": "our DFT code", "energy_above_hull_meV_per_atom": 0, "magnetic_order_without_4f_moments": "none"}, "notes_on_the_results": {"notes": ["Within 1.5 eV of the Fermi level the density of states, per eV and atom and averaged over about 0.1 eV, is highest (0.56) at the upper end of that range. Within 1.5 eV of the Fermi level it is lowest (0.18) at −1.20 eV."]}, "run_times": {"this_property": ["Our DFT code, r²SCAN single point with density of states (4 atoms, 10×10×10 k-mesh, 18×18×18 k-mesh for the density of states): 52 s on 4 vCPUs (AMD EPYC)."]}}